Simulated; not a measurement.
{"film": "amorphous TeO₂", "guest": "W", "charge": "0", "method": "Plane-wave PAW DFT in our DFT code, at Γ, in fixed periodic cells with one added atom of the guest. Many starts were proposed by a learned potential, and r²SCAN found every structure here, with a cutoff of 330 eV, coarse grids and a held total spin. Energies are single points at those structures, with a free spin and the program's search for lower electronic states, in r²SCAN, r²SCAN+rVV10 and PBEsol at 570 eV, and in HSE06 and DD-PBE0 at 510 eV. (The cutoffs are smooth, and the program's warnings quote their upper ends, 10% higher.) Another method may prefer another site, spin or path than r²SCAN's. DD-PBE0 is PBE0 with 1/ε∞ of exact exchange, here 0.22. A full shell with a wide gap was tested for a magnetic state only in r²SCAN. There is no spin–orbit coupling, and no thermal or zero-point term. A cell's highest filled and lowest empty Kohn–Sham levels are given where they lie at the guest, shifted for its images, which can put them outside the gap.", "cells": "The film is modelled by 6 periodic cells, with no surface, which were chosen from 8 for a low energy and a wide gap. First the learned potential PET-MAD-S 1.6 quenched them from the melt at a median rate of about 50 K/ps, with springs to keep hot anions from pairing. r²SCAN, in an earlier build of our DFT code, then aged each by keeping whichever of over 100 local disturbances lowered it, and r²SCAN+rVV10 relaxed it to zero stress. This record uses 2 of them.", "check_against_measurements": "This film and charge haven't been checked. In the method's main check, which it missed, singly charged ions' barriers in SiO₂ and As₂Se₃ were about a quarter too low. Six looser comparisons were from 56% too low to 31% too high, and four disputed or doubtful measurements were missed by factors of 2 to 9.", "known_errors": "Cells' barriers scatter by a median 21% of their mean. A missed chain leaves a barrier too high, and a missed site too low. Searched twice as hard from another seed, 11 barriers under 2.8 eV moved by a mean of 7% (37% at worst). Higher ones are usually too high: 11 moved by a mean of 12% (39% at worst), mostly downwards. The RPA, at r²SCAN's structures, differed from 113 full shells' barriers by a mean of 4%, and VASP's r²SCAN from 14 barriers by 1%. In cells four times as large, 9 barriers at charge +1 moved by a mean of 1.4%, and 3 other saddles weren't found again. Real films have rarer and deeper traps, and other defects, than a few small cells do.", "film_alone": {"atoms_in_a_cell": {"O": 68, "Te": 34}, "density_g_per_cm3": 5.61, "r²SCAN_permittivity_at_Γ_as_a_median_of_three_cells": {"static": 24.56, "optical": 4.49}, "gap_at_Γ_eV": {"r²SCAN": 3.12, "r²SCAN+rVV10": 3.09, "PBEsol": 2.74, "HSE06": 3.91, "DD-PBE0": 4.42}}, "definitions": "A cell's barrier is the highest top on the lowest chain of hops found that takes the guest from its lowest site to a site at least 10 Å away, and counts from the lowest site. The search, in r²SCAN, pulled the guest from the low sites in many directions, ran elastic bands between some of them, converged the saddles that mattered, and relaxed to both sides of each. The other methods were run only at the first site and r²SCAN's one or two highest tops, so they can miss their own highest. It's that atom's own barrier, with no field and no other defect. The charge is the whole cell's, and the barrier has no correction for its images. The film's strain energy is that of its atoms as they stand, with the guest taken away, over the untouched film. Its lasting change compares the last site with the first, each emptied and relaxed. Two of the film's atoms count as bonded up to 0.33 Å over their covalent radii's sum, unless both are Si, Ge, B or P and they share two or more N, O or C neighbours. A bond is listed as broken or made only if their distance also changes by over 0.5 Å, and a metal's contacts with metals, Si or Ge aren't listed.", "this_charge's_mean_energy_over_the_stablest_at_mid-gap_eV": {"r²SCAN": 0.0, "HSE06": 0.0}, "mean_barrier_eV": {"r²SCAN": 6.22, "r²SCAN+rVV10": 6.18, "PBEsol": 5.46, "HSE06": 6.37, "DD-PBE0": 6.3}, "methods_spread_percent_of_r²SCAN's": 15, "methods_agree_on_the_cells'_order": true, "rates": {"about": "log₁₀ of the rate a second of such a move, from each method's mean barrier, with an assumed prefactor of 10¹³ a second, no field, and the film and the charge unchanged. An error of 0.2 eV is 1.5 powers of ten at 400 °C.", "100 °C": {"r²SCAN": -71.0, "r²SCAN+rVV10": -70.5, "PBEsol": -60.7, "HSE06": -73.0, "DD-PBE0": -72.1, "r²SCAN's_slowest_and_fastest_cells": [-77.5, -64.5]}, "400 °C": {"r²SCAN": -33.6, "r²SCAN+rVV10": -33.3, "PBEsol": -27.9, "HSE06": -34.7, "DD-PBE0": -34.2, "r²SCAN's_slowest_and_fastest_cells": [-37.1, -30.0]}}, "by_cell": {"cell 1": {"search": "849 pulls (340 of them drawing together atoms of the film that had lost a bond) and 11 bands met 657 sites and 7 converged saddles, in 60,732 force calls, of which the last 14,685 gained little or nothing. It had gone on from a lower site that was found after it first ended.", "barrier_eV": {"r²SCAN": 6.7, "r²SCAN+rVV10": 6.67, "PBEsol": 5.8, "HSE06": 6.56, "DD-PBE0": 6.59}, "r²SCAN": {"lowest_site": {"film's_bonds_changed": {"broken": {"Te–O": 11}, "made": {"Te–O": 4, "Te–Te": 2}}, "neighbours_Å": "O 1.74, O 1.80, O 1.84, O 2.00, O 2.08, O 2.17", "guest's_Bader_charge_e": 3.1, "cell's_moment_μB": 0, "film's_strain_energy_eV": 15.03, "atoms_within_3.6_Å_of_the_guest_xyz": "O 0.48 -0.47 -1.61; O 0.71 -1.30 1.02; O 1.19 1.34 0.43; O -1.69 -0.99 -0.35; O -1.23 0.70 1.53; O -1.08 1.63 -0.95; Te -1.60 2.54 1.68; Te -3.31 -0.96 0.62"}, "highest_top": {"distance_from_the_lowest_site_Å": 4.8, "film's_bonds_changed_since_then": {"broken": {"Te–O": 29, "Te–Te": 1}, "made": {"Te–O": 29, "Te–Te": 1}}, "neighbours_Å": "O 1.79, O 1.80, O 1.98, O 2.02, O 2.06, O 2.14", "guest's_Bader_charge_e": 2.94, "cell's_moment_μB": 0, "film's_strain_energy_eV": 18.73, "atoms_within_3.6_Å_of_the_guest_xyz": "O 1.06 0.71 -1.24; O 1.45 -0.61 0.87; O -1.03 1.69 0.10; O -0.49 0.35 1.92; O -1.33 -0.33 -1.54; O -0.20 -2.12 -0.26; Te -2.22 -1.84 0.62; Te 0.39 -0.64 3.27; Te 0.24 2.51 -2.23; O 3.00 1.73 0.07; Te -0.02 3.16 1.50"}, "hops": [{"top_eV": 5.09, "top_is": "the highest point of a pull or a band, as no saddle converged", "neighbours_at_the_top_Å": "O 1.74, O 1.88, O 2.00, O 2.04, O 2.12, O 2.14", "next_site_eV": 0.24, "neighbours_there_Å": "O 1.75, O 1.79, O 1.84, O 1.98, O 2.16, O 2.16", "guest_moves_Å": 0.2, "film's_largest_move_Å": 2.9, "lesser_sites_passed": 2}, {"top_eV": 6.7, "top_is": "the highest point of a pull or a band, as no saddle converged", "neighbours_at_the_top_Å": "O 1.79, O 1.80, O 1.98, O 2.02, O 2.06, O 2.14", "next_site_eV": 3.0, "neighbours_there_Å": "O 1.77, O 1.88, O 1.89, O 1.96, O 1.97, O 2.09", "guest_moves_Å": 5.9, "film's_largest_move_Å": 4.9, "lesser_sites_passed": 12}, {"top_eV": 6.06, "top_is": "the highest point of a pull or a band, as no saddle converged", "neighbours_at_the_top_Å": "O 1.75, O 1.75, O 1.83, O 1.97, O 2.47, O 2.53, O 2.74", "next_site_eV": 2.77, "neighbours_there_Å": "O 1.75, O 1.75, O 1.84, O 1.98, O 2.05", "guest_moves_Å": 0.9, "film's_largest_move_Å": 1.9}, {"top_eV": 6.23, "top_is": "the highest point of a pull or a band, as no saddle converged", "neighbours_at_the_top_Å": "O 1.74, O 1.75, O 1.80, O 2.01", "next_site_eV": 2.43, "neighbours_there_Å": "O 1.75, O 1.80, O 1.83, O 1.84, O 2.19", "guest_moves_Å": 2.1, "film's_largest_move_Å": 2.9}, {"top_eV": 6.12, "top_is": "the highest point of a pull or a band, as no saddle converged", "neighbours_at_the_top_Å": "O 1.73, O 1.81, O 1.85, O 1.94, O 2.02, O 2.40", "next_site_eV": 3.2, "neighbours_there_Å": "O 1.71, O 1.81, O 1.83, O 1.98, O 2.00", "guest_moves_Å": 2.6, "film's_largest_move_Å": 3.5, "lesser_sites_passed": 2}, {"top_eV": 6.12, "top_is": "the highest point of a pull or a band, as no saddle converged", "neighbours_at_the_top_Å": "O 1.77, O 1.85, O 1.87, O 2.01, O 2.03, O 2.09", "next_site_eV": 2.92, "neighbours_there_Å": "O 1.74, O 1.80, O 1.92, O 2.03, O 2.06, O 2.08", "guest_moves_Å": 0.6, "film's_largest_move_Å": 1.8}], "film's_bonds_changed_at_the_end": {"broken": {"Te–O": 39, "Te–Te": 1}, "made": {"Te–O": 43, "Te–Te": 2}}, "lasting_change_in_the_film_eV": 3.14}}, "cell 2": {"search": "174 pulls (53 of them drawing together atoms of the film that had lost a bond) and 1 bands met 189 sites and 3 converged saddles, in 13,215 force calls, of which the last 8,366 gained little or nothing.", "barrier_eV": {"r²SCAN": 5.74, "r²SCAN+rVV10": 5.69, "PBEsol": 5.12, "HSE06": 6.17, "DD-PBE0": 6.01}, "r²SCAN": {"lowest_site": {"film's_bonds_changed": {"broken": {"Te–O": 12}, "made": {"Te–O": 8, "Te–Te": 1}}, "neighbours_Å": "O 1.73, O 1.77, O 1.88, O 1.96, O 2.11, O 2.35", "guest's_Bader_charge_e": 3.06, "cell's_moment_μB": 0, "film's_strain_energy_eV": 15.36, "atoms_within_3.6_Å_of_the_guest_xyz": "O -1.56 -0.13 -0.71; O 0.66 1.43 -0.81; O 0.82 -1.39 -0.95; O -0.31 1.13 1.57; O -0.52 -1.30 1.57; O 2.09 -0.22 1.04; Te -0.97 0.06 3.03; Te 2.39 -2.48 -0.63"}, "highest_top": {"distance_from_the_lowest_site_Å": 5.5, "film's_bonds_changed_since_then": {"broken": {"Te–O": 23}, "made": {"Te–O": 18, "Te–Te": 1}}, "neighbours_Å": "O 1.74, O 1.76, O 1.78, O 1.95, O 2.37", "guest's_Bader_charge_e": 2.88, "cell's_moment_μB": 0, "film's_strain_energy_eV": 18.64, "atoms_within_3.6_Å_of_the_guest_xyz": "O -1.04 0.70 1.21; O -0.71 0.58 -1.50; O 1.54 0.89 0.13; O -0.85 -1.74 -0.15; O 0.78 -1.19 1.90; Te -2.22 -1.75 1.25; Te 1.08 0.33 3.10; O -0.61 -1.69 -2.90; O -3.38 -0.62 0.24; O -0.39 3.22 -1.18; Te 1.22 -2.25 -2.36; Te 1.29 3.26 -0.41; O 0.77 3.11 1.48; O 3.35 -0.68 -0.98"}, "hops": [{"top_eV": 3.75, "top_is": "the highest point of a pull or a band, as no saddle converged", "neighbours_at_the_top_Å": "O 1.73, O 1.79, O 1.85, O 1.97, O 2.09, O 2.38", "next_site_eV": 0.08, "neighbours_there_Å": "O 1.72, O 1.78, O 1.87, O 1.96, O 2.11, O 2.34", "guest_moves_Å": 0.0, "film's_largest_move_Å": 1.0}, {"top_eV": 3.03, "top_is": "the highest point of a pull or a band, as no saddle converged", "neighbours_at_the_top_Å": "O 1.73, O 1.84, O 1.91, O 1.94, O 1.96, O 2.28", "next_site_eV": 1.07, "neighbours_there_Å": "O 1.76, O 1.82, O 1.90, O 1.94, O 1.99, O 2.21", "guest_moves_Å": 1.6, "film's_largest_move_Å": 4.1, "lesser_sites_passed": 5}, {"top_eV": 5.15, "top_is": "the highest point of a pull or a band, as no saddle converged", "neighbours_at_the_top_Å": "O 1.75, O 1.79, O 1.85, O 1.86, O 2.21, O 2.86", "next_site_eV": 2.87, "neighbours_there_Å": "O 1.77, O 1.83, O 1.87, O 1.87, O 2.10, O 2.11", "guest_moves_Å": 4.9, "film's_largest_move_Å": 4.6, "lesser_sites_passed": 1}, {"top_eV": 5.74, "top_is": "the highest point of a pull or a band, as no saddle converged", "neighbours_at_the_top_Å": "O 1.74, O 1.76, O 1.78, O 1.95, O 2.37", "next_site_eV": 2.18, "neighbours_there_Å": "O 1.77, O 1.79, O 1.88, O 2.01, O 2.02, O 2.14", "guest_moves_Å": 3.1, "film's_largest_move_Å": 2.3, "lesser_sites_passed": 3}, {"top_eV": 5.42, "top_is": "the highest point of a pull or a band, as no saddle converged", "neighbours_at_the_top_Å": "O 1.82, O 1.83, O 1.89, O 1.97, O 2.00, O 2.15", "next_site_eV": 2.72, "neighbours_there_Å": "O 1.73, O 1.86, O 1.88, O 1.90, O 2.06, O 2.31", "guest_moves_Å": 1.4, "film's_largest_move_Å": 1.9, "lesser_sites_passed": 2}, {"top_eV": 4.26, "top_is": "the highest point of a pull or a band, as no saddle converged", "neighbours_at_the_top_Å": "O 1.74, O 1.83, O 1.86, O 2.01, O 2.11, O 2.40", "next_site_eV": 2.85, "neighbours_there_Å": "O 1.80, O 1.82, O 1.91, O 1.95, O 1.97, O 2.16", "guest_moves_Å": 2.0, "film's_largest_move_Å": 2.1}], "film's_bonds_changed_at_the_end": {"broken": {"Te–O": 42}, "made": {"Te–O": 40, "Te–Te": 1}}, "lasting_change_in_the_film_eV": 0.94}}}, "doubts": ["Some of these results are doubtful; see the notes after them."], "notes_on_the_results": {"doubts": ["The highest top in cell 1 is the highest point of a pull or a band, as no saddle converged, so it's rough.", "In cell 1 the guest leaves the film damaged, so a lower way probably exists, which may be a collective one.", "The highest top in cell 2 is the highest point of a pull or a band, as no saddle converged, so it's rough."]}, "run_times": ["further relaxations at one charge, in r²SCAN at the searches' cutoff, in our DFT code, 2 runs (103 atoms): 100 to 143 s each on one H100.", "a stretch of the search for hops, in r²SCAN at the searches' cutoff, in our DFT code, 7 runs (103 atoms): 297 to 1,994 s each on one H100.", "searches for saddles and their ends with a learned potential, and not DFT, 6 runs (103 atoms): 378 to 880 s each on one shared H100.", "relaxations of the film with the guest taken out, in r²SCAN at the searches' cutoff, in our DFT code, 3 runs (102 atoms): 1,011 to 1,887 s each on 4 vCPUs (AMD EPYC 9755).", "single points in r²SCAN, with the search for lower states, in our DFT code, 9 runs (102 to 103 atoms): 128 to 1,965 s each on 8 vCPUs (AMD EPYC 9755, AMD EPYC 9845).", "single points in r²SCAN, then r²SCAN+rVV10, then PBEsol, with the search for lower states, in our DFT code, 4 runs (103 atoms): 226 to 291 s each on 8 vCPUs (AMD EPYC 9755).", "single points in HSE06, then DD-PBE0, with the search for lower states, in our DFT code, 4 runs (103 atoms): 30 to 34 s each on one H100."]}